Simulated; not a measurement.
{"material": "amorphous W₄₀Ni₂₅P₂₅B₁₀", "nominal_atomic_percent": {"B": 10.0, "Ni": 25.0, "P": 25.0, "W": 40.0}, "how_its_cells_were_made": "The learned potential PET-MAD-S 1.6 cooled 6 melts of about 100 atoms (starting temperature 4100 to 4500 K) at 110 to 120 K/ps, with its pressure corrected to DFT's, to 45% of their starting temperature, and then to 300 K in a few ps. VASP, in r²SCAN at one k-point, without spin, then relaxed each glass's atoms and volume at 0 K. So fast a quench leaves more disorder than a real glass has, and the composition may really crystallise or unmix.", "cell": "Number 4 of 6. One cell's values scatter about the glass's.", "atoms_in_the_cell": {"B": 10, "Ni": 26, "P": 26, "W": 41}, "structure": {"method": "A learned potential's quench, relaxed in r²SCAN by VASP.", "cubic_cell_side_angstrom": 11.091, "positions_angstrom": {"B": [[9.61, 6.22, 9.98], [8.31, 10.71, 6.77], [4.09, 7.61, 9.7], [7.78, 0.57, 8.37], [4.79, 11.02, 10.85], [7.65, 8.52, 10.9], [1.23, 0.56, 2.41], [3.22, 0.66, 8.17], [3.93, 6.44, 8.3], [4.5, 8.98, 1.88]], "Ni": [[7.6, 6.82, 9.77], [10.44, 3.49, 4.85], [10.69, 6.08, 5.98], [8.49, 8.62, 6.18], [1.03, 2.9, 2.46], [9.83, 4.41, 2.48], [0.78, 1.27, 4.39], [6.06, 1.64, 3.68], [5.59, 10.78, 1.64], [6.17, 7.53, 5.59], [0.8, 10.06, 10.28], [4.48, 5.5, 10.24], [9.29, 7.06, 8.03], [3.47, 9.29, 3.84], [5.79, 1.68, 11.09], [6.45, 9.91, 6.26], [4.25, 6.87, 4.1], [1.33, 0.72, 8.89], [7.88, 5.66, 6.06], [4.24, 3.46, 0.78], [1.56, 2.97, 6.47], [2.39, 6.4, 9.68], [5.07, 7.04, 1.7], [1.04, 8.48, 5.01], [2.44, 5.07, 3.3], [10.25, 0.35, 2.65]], "P": [[9.29, 5.32, 4.35], [3.6, 5.49, 1.41], [2.83, 1.95, 1.52], [2.15, 3.03, 4.39], [1.88, 10.53, 5.11], [0.42, 1.14, 6.98], [9.59, 1.56, 4.49], [9.84, 2.44, 1.51], [3.96, 8.18, 5.77], [1.58, 6.2, 4.96], [0.73, 5.03, 1.86], [6.94, 6.26, 2.45], [9.92, 10.84, 0.06], [6.58, 4.95, 10.04], [5.39, 10.75, 4.41], [5.77, 5.47, 5.17], [7.15, 7.22, 7.52], [10.03, 9.2, 3.55], [1.98, 8.24, 2.67], [6.09, 2.83, 1.86], [10.61, 4.03, 6.95], [4.55, 2.5, 4.96], [10.6, 8.24, 6.74], [1.29, 8.17, 9.34], [7.3, 3.58, 6.65], [4.59, 3.35, 9.65]], "W": [[6.8, 2.58, 8.92], [7.88, 3.9, 0.53], [3.93, 10.62, 6.48], [0.62, 1.36, 0.37], [2.93, 7.89, 0.48], [5.5, 8.92, 10.87], [4.33, 2.39, 7.38], [10.38, 4.3, 11.01], [3.53, 4.64, 5.64], [0.14, 9.23, 1.45], [10.34, 10.58, 5.6], [0.27, 5.65, 8.64], [7.54, 9.29, 8.63], [7.84, 1.22, 1.82], [8.77, 4.39, 8.63], [5.19, 4.65, 3.05], [3.23, 9.89, 9.47], [1.23, 9.73, 7.45], [2.85, 4.45, 8.24], [9.7, 8.57, 10.17], [2.87, 10.51, 1.22], [3.25, 0.84, 3.67], [2.07, 7.07, 7.1], [9.89, 10.75, 8.49], [0.39, 6.81, 0.18], [8.93, 6.82, 1.11], [5.78, 5.25, 7.71], [5.54, 0.05, 8.61], [7.5, 10.95, 10.63], [6.2, 8.74, 3.29], [9.14, 1.92, 7.12], [11.06, 6.88, 3.13], [9.2, 1.9, 10.06], [4.99, 8.39, 7.9], [3.22, 1.5, 10.26], [8.24, 9.53, 1.77], [8.39, 7.5, 3.96], [0.55, 3.04, 8.94], [6.52, 1.33, 6.29], [1.97, 4.2, 10.96], [7.96, 10.88, 4.28]]}}, "density": {"method": "The volume that VASP's r²SCAN gave after the learned potential's quench.", "known_error": "Against 31 measured amorphous metals it was 3% high on average, and its root-mean-square error in a change was 9%.", "g_per_cm3": 12.1}, "resistivity": {"method": "Calculated by the Kubo–Greenwood formula, in r²SCAN without spin, by our plane-wave PAW DFT code, at 500 eV on a shifted 3×3×3 mesh. The formula's delta function is broadened to a half-width of 0.1 eV at 1/e of its height. The conductivity is averaged over the axes. The structure is VASP's relaxed one, with no thermal motion, so the temperature enters only by the Fermi function. Spin–orbit coupling, localisation beyond the cell, and a real sample's impurities, voids and surfaces are left out.", "known_error": "It narrowly missed our bar on 93 measured amorphous metals with under 40% of Mn, Fe and Co. It was about 10% low on average, and the root-mean-square error of the logarithm was 26% (32% among films), against 53% for one constant. By a split made afterwards, the 71 that are based on transition metals give 21% against 28%, with 83% of clearly different pairs in the right order, where our bar is 85%. All ten that measure over 300 µΩ cm came out at 0.4 to 0.7 of that. Only one of the 93 held nitrogen, and none was a boride or phosphide of an early transition metal.", "cautions": ["Some of these results are doubtful; see the notes after them."], "at_300_k_microohm_cm": 208.0, "at_other_broadenings_microohm_cm": {"0.05 eV": 221.0, "0.2 eV": 202.0, "0.4 eV": 190.0}, "notes_on_the_results": {"cautions": ["In this cell, the program found no broadening at which the conductivity is level at 300 K.", "The ten checked alloys that were calculated at over 200 µΩ cm came out at 0.5 to 1.4 of their measured values, and mostly too low."]}}, "density_of_states": {"method": "Our sums over the same levels, in r²SCAN without spin, by our plane-wave PAW DFT code, each broadened by exp(−x²/s²) with s = 0.15 eV, and counting both spins.", "known_error": "It wasn't checked against measurements. A measured Sommerfeld coefficient is larger than the bare one, by the electrons' coupling to vibrations and spins.", "at_the_fermi_level_per_ev_and_atom": 0.46}, "run_times": ["r²SCAN ground state and Kubo–Greenwood sums in our DFT code (103 atoms): 202 s on 16 vCPUs (AMD EPYC)."]}